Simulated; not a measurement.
{"property": "binding energies and charge levels of a defect pair", "host": "wurtzite GaN", "formula": "GaN", "space_group": "P6_3mc", "defect": "F on a site of N next to Fe on a site of Ga", "symbol": "F_N–Fe_Ga", "method": "The defects' values and the gaps are calculated by DFT, and not measured. The main ones are the hybrid HSE06's, with r²SCAN's beside them where those were obtained. The program is the DFT code, a plane-wave PAW code, at 420 eV, with one mean-value k-point in each supercell. In every functional the cell is held at r²SCAN's lattice, and the host's sites and the distances between them are r²SCAN's. At each charge r²SCAN relaxed many starts in the small cell (sites, bonds made or broken, spins and random moves), and the best of those in the main cell. HSE06 then relaxed the best few at the charges that might be stable, with further starts where a carrier might settle on one atom. Charged cells have Kumagai and Oba's correction (Phys. Rev. B 89, 195205), by our own code, with the static permittivity. Band edges are the perfect crystal's in the same functional, a hybrid's from a coarse mesh plus r²SCAN's change to a fine one, and they aren't shifted to the measured gap. As a check of the size, r²SCAN's lowest structures were relaxed again in the large cell. There is no spin–orbit coupling, dispersion term or vibrational energy. Each run's spin is collinear and fixed. Open shells with no net spin were tried only on dangling bonds in a covalent crystal, or where some moments had turned over by themselves. Holes on separate anions were mostly tried only with parallel spins, so their net spin is undecided.", "known_error": "Against 60 measured levels of pairs, most of them in Si and none a deep one in an oxide, this method's HSE06 missed by 0.09 eV on average and by at most 0.42, so close levels or spins may be in the wrong order, and 14 of the 60 came out metastable or at or beyond a band's edge. Against 18 measured binding energies HSE06 missed by 0.21 eV on average and by at most 0.74, nearly always binding too strongly. Other functionals' values weren't checked against measurements. Levels in wide-gap oxides and nitrides are probably less sure, since they move with the share of exact exchange. The large cell moved about 95% of r²SCAN's levels and bindings by 0.09 eV or less, though it tends to move a layered host's further. Searching 61 defects again, with three times the random moves, found a lower state in HSE06 for 5 of them, by 0.2 to 0.5 eV, and at 7 of 183 stable charges.", "definitions": "The two parts are nearest neighbours of their kinds of site, and an interstitial lies beside its partner or on an atom beside it. A binding energy is the separate parts' energy less the pair's, so it's positive where they attract. At a fixed charge the parts share it in the cheapest way that their counted states allow, which may leave a hole (h⁺) or an electron (e⁻) to the crystal. At a given Fermi level each has its own stable charge, and electrons come and go at that level. A neutral defect is the lowest of its neutral state and its charged ones with their carriers given to the crystal, at the band's edge or self-trapped. Each charge has the lowest sites, shape and spin that were found for it, so a level may join states on unlike sites. Levels are thermodynamic. Stable charges, structures and unlabelled values are HSE06's. A level at or just beyond an edge is of a localised state, and may lie inside the real gap, above all where HSE06's is too narrow. Another functional's values are for the same charges, from its own valence band, and may lie outside its own gap. They're left out where no such state was obtained in it, or its lowest isn't counted. A state isn't counted if a carrier has over 30% of its weight spread on the far half of the atoms, so shallow, hydrogen-like levels are missing, and such a donor or acceptor shows as charged across the gap. Nor is one in which the host breaks down at an extreme charge, by joining its anions with more holes than the parts bring or by further atoms leaving their sites, though most that have a milder charge's shape do count, as do most pairs with v_O at +2. Such states weren't searched in full. A state's energy is its cell's less the perfect cell's, with its electrons exchanged at the valence band's top and no reservoir for its atoms. Its nearest atoms are in Å from its middle. An atom's moment is the spin in its share of the cell, which can be a neighbour's dangling bond's. A small v is a vacancy.", "notes_with_values_in_HSE06_unless_they_name_another_method": [], "band_gap_eV": {"HSE06": 3.2, "r2SCAN": 2.35}, "binding_energies": {"at_fixed_charge": [{"reaction": "F_N(+2) + Fe_Ga(0) → F_N–Fe_Ga(+2)", "binding_eV": {"HSE06": 0.05, "r2SCAN": 0.07, "r2SCAN_in_the_large_cell": 0.06}}, {"reaction": "F_N(+2) + Fe_Ga(-1) → F_N–Fe_Ga(+1)", "binding_eV": {"HSE06": 1.72, "r2SCAN": 1.83, "r2SCAN_in_the_large_cell": 1.82}}], "by_fermi_level_in_HSE06": [{"fermi_level": "the valence band's top", "reaction": "F_N(+2) + Fe_Ga(0) → F_N–Fe_Ga(+2)", "binding_eV": {"HSE06": 0.05}}, {"fermi_level": "mid-gap", "reaction": "F_N(+2) + Fe_Ga(0) + e⁻ → F_N–Fe_Ga(+1)", "binding_eV": {"HSE06": 0.57}}, {"fermi_level": "the conduction band's bottom", "reaction": "F_N(0) + Fe_Ga(-1) → F_N–Fe_Ga(+1) + 2 e⁻", "binding_eV": {"HSE06": 0.7}}], "between_neutral_defects_in_HSE06": {"binding_eV": {"HSE06": 1.14}, "with_their_carriers_in_the_crystal": ["F_N–Fe_Ga(+1)"]}}, "stable_charges_in_HSE06": [2, 1], "charge_transition_levels": [{"transition": "(+2/+1)", "above_valence_band_eV": {"HSE06": 1.08, "r2SCAN": 0.75, "r2SCAN_in_the_large_cell": 0.75}, "below_conduction_band_in_HSE06_eV": 2.12}], "parts_alone": {"F_N": {"stable_charges_in_HSE06": [2, 0], "charge_transition_levels": [{"transition": "(+2/0)", "above_valence_band_eV": {"HSE06": 2.68, "r2SCAN": 2.09, "r2SCAN_in_the_large_cell": 2.09}, "below_conduction_band_in_HSE06_eV": 0.51}], "levels_of_metastable_charges_between": [{"transition": "(+2/+1)", "above_valence_band_eV": {"HSE06": 2.89, "r2SCAN": 2.27, "r2SCAN_in_the_large_cell": 2.28}, "below_conduction_band_in_HSE06_eV": 0.31}, {"transition": "(+1/0)", "above_valence_band_eV": {"HSE06": 2.48, "r2SCAN": 1.91, "r2SCAN_in_the_large_cell": 1.91}, "below_conduction_band_in_HSE06_eV": 0.72}]}, "Fe_Ga": {"stable_charges_in_HSE06": [0, -1], "charge_transition_levels": [{"transition": "(0/-1)", "above_valence_band_eV": {"HSE06": 2.75, "r2SCAN": 2.51, "r2SCAN_in_the_large_cell": 2.51}, "below_conduction_band_in_HSE06_eV": 0.45}]}}, "states": [{"method": "HSE06", "charge": 3, "stable_for_fermi_levels_eV": null, "net_spin_μB": 2, "structure": "One F lies 0.30 Å from a 4-fold site of N, with 3 Ga at 2.09 to 2.15 Å and 1 Fe at 2.70 Å. One Fe lies 0.45 Å from a 4-fold site of Ga, with 3 N at 1.77 Å. Those two atoms are 2.70 Å apart. Its largest moments, in μB, are 2.30 on Fe.", "energy_eV": {"HSE06": -1119.317}, "of_which_Kumagai_Oba_correction_eV": 1.45}, {"method": "HSE06", "charge": 2, "stable_for_fermi_levels_eV": [0.0, 1.08], "net_spin_μB": 5, "structure": "One F lies on a 4-fold site of N, with 1 Fe at 2.10 Å and 3 Ga at 2.21 to 2.31 Å. One Fe lies on a 4-fold site of Ga, with 3 N at 1.91 to 1.92 Å and 1 F at 2.10 Å. Those two atoms are 2.10 Å apart. Its largest moments, in μB, are 4.13 on Fe, 0.20 on N, 0.20 on N and 0.19 on N.", "energy_eV": {"HSE06": -1120.65}, "of_which_Kumagai_Oba_correction_eV": 0.679, "nearest_atoms": ["F -0.87 -0.50 -0.33", "Fe 0.87 0.50 0.33", "N 0.75 2.28 -0.35", "N 2.35 -0.49 -0.35", "N 0.75 0.43 2.25", "Ga -0.85 -2.59 0.38", "Ga -2.67 0.56 0.38", "Ga -0.85 -0.49 -2.64"], "next_state_found": {"method": "HSE06", "higher_by_eV": {"HSE06": 0.05}, "net_spin_μB": 5, "structure": "One F lies on a 4-fold site of N, with 1 Fe at 2.16 Å and 3 Ga at 2.22 to 2.23 Å. One Fe lies on a 4-fold site of Ga, with 3 N at 1.91 Å and 1 F at 2.16 Å. Those two atoms are 2.16 Å apart. Its largest moments, in μB, are 4.14 on Fe, 0.19 on N, 0.19 on N and 0.19 on N."}}, {"method": "HSE06", "charge": 1, "stable_for_fermi_levels_eV": [1.08, 3.2], "net_spin_μB": 4, "structure": "One F lies 0.33 Å from a 4-fold site of N, with 3 Ga at 2.08 to 2.14 Å and 1 Fe at 2.68 Å. One Fe lies 0.41 Å from a 4-fold site of Ga, with 3 N at 1.94 to 1.95 Å. Those two atoms are 2.68 Å apart. Its largest moments, in μB, are 3.62 on Fe and 0.10 on N.", "energy_eV": {"HSE06": -1119.572}, "of_which_Kumagai_Oba_correction_eV": 0.172, "nearest_atoms": ["F 1.10 -0.63 -0.44", "Fe -1.10 0.63 0.44", "N -2.43 -0.53 -0.37", "N -0.75 2.37 -0.37", "N -0.77 0.44 2.35", "Ga 2.62 0.54 0.37", "Ga 0.84 -2.54 0.37", "Ga 0.83 -0.48 -2.55"], "next_state_found": {"method": "HSE06", "higher_by_eV": {"HSE06": 0.19}, "net_spin_μB": 4, "structure": "One F lies 0.32 Å from a 4-fold site of N, with 3 Ga at 2.10 Å and 1 Fe at 2.64 Å. One Fe lies 0.37 Å from a 4-fold site of Ga, with 3 N at 1.95 Å. Those two atoms are 2.64 Å apart. Its largest moments, in μB, are 3.62 on Fe."}}, {"method": "HSE06", "charge": 0, "stable_for_fermi_levels_eV": null, "net_spin_μB": 5, "structure": "One F lies 0.73 Å from a 4-fold site of N, with 2 Ga at 1.96 to 1.98 Å and 1 Fe at 2.23 Å. One Fe lies on a 4-fold site of Ga, with 3 N at 1.95 to 2.04 Å and 1 F at 2.23 Å. Those two atoms are 2.23 Å apart. Its largest moments, in μB, are 3.68 on Fe, 0.39 on Ga, 0.15 on F, 0.10 on N and 0.10 on N.", "energy_eV": {"HSE06": -1116.122}, "of_which_Kumagai_Oba_correction_eV": 0}], "search": {"charges_tried": [0, 1, 2, 3, 4], "r2SCAN_relaxations_in_the_small_cell": 302, "r2SCAN_relaxations_in_the_main_cell": 39, "HSE06_relaxations": 14}, "host_crystal": {"lattice": "relaxed in r²SCAN", "primitive_cell_Å": ["3.1830 0.0000 0.0000", "-1.5915 2.7566 0.0000", "0.0000 0.0000 5.1833"], "atoms_Å": ["Ga 0.0000 1.8377 0.0001", "Ga 1.5915 0.9189 2.5917", "N 0.0000 1.8377 1.9530", "N 1.5915 0.9189 4.5447"], "static_permittivity_in_r2SCAN_xx_yy_zz": [9.6, 9.6, 10.6], "supercells": {"small": {"atoms": 72, "nearest_image_Å": 9.9}, "main": {"atoms": 156, "nearest_image_Å": 12.6, "matrix": [[3, -1, 1], [-2, -3, 2], [1, -2, -2]], "k_point": [0.23, 0.27, 0.25]}, "large": {"atoms": 312, "nearest_image_Å": 16.4}}}, "run_times": ["search of many r²SCAN relaxations, four at a time, in the small cell, 8 runs (72 atoms): 642 to 2,360 s each on 16 vCPUs (AMD EPYC).", "r²SCAN relaxation, in the main cell, 46 runs: 49 to 410 s each on 8 vCPUs (AMD EPYC, Intel Xeon).", "HSE06 band edges, in the primitive cell (4 atoms): 11 s on 32 vCPUs (AMD EPYC).", "r²SCAN band edges, in the primitive cell, 2 runs (4 atoms): 6 to 9 s each on 32 vCPUs (AMD EPYC).", "HSE06 relaxation, in the main cell, 15 runs: 6 to 30 s each on one H100.", "r²SCAN relaxation, in the large cell: 58 s on 32 vCPUs (AMD EPYC).", "r²SCAN relaxation, in the large cell, 2 runs: 10 s each on one H100."]}